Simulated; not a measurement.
{"formula": "K2Ca3Si3O10", "space_group": "P-1", "property": "orbital make-up of the electronic states", "method": {"name": "r²SCAN, with Löwdin's projections of the states", "program": "our DFT code", "known_error": "In our tests on 61 crystals, our DFT code and VASP agreed within 0.05 eV on a centre and 1 point on a share nine times in ten, but another choice of orbitals often changes a share by 10 to 60% of itself, and typically moves a centre by 0.1 eV, or by 0.3 for an early metal's d and 0.7 for a metal's p."}, "notes": ["Our DFT code projects the states on free atoms' orbitals, made orthogonal by Löwdin's method, and our own script averages over energy, so counts and shares are approximate.", "A shell's centre is the mean energy of the middle 80% of its filled states, over all its element's atoms, and its marks are the means around their 10% and 90% points. Its count includes its share of the bonds, so a formally empty shell has one too.", "What a shell has below the lowest energy that is counted, as in the 2s bands of N, O and F, is left out, so its count can be short.", "Energies are from the valence-band top, and states are counted down to −12 eV, or −17 for K 3p. A shell may have gaps between its marks, so its centre is a mean and needn't be a level. Weight in a distant band can pull a mark far out, and the centre too.", "The shares of the highest filled and the lowest empty state are means over any states that are degenerate with them. Those within 0.3 eV can differ, since a flatter band nearby can outweigh that state.", "The empty d shell of Ca is projected on for the shares, and not for the counts.", "The d shell of Ca is wide enough to take in part of the neighbours' states, so its weight in the filled states can be too high.", "The remaining notes are on the crystal's structure and ground state.", "The gap in r²SCAN is typically 20 to 30% too narrow, by our tests."], "caution": "Some of these results are doubtful; see the notes after them.", "structure": {"cell": {"a": 5.665, "b": 7.39, "c": 11.895, "alpha": 85.73, "beta": 80.53, "gamma": 88.41}, "sites": [["K", "2i", 0.1687, 0.4411, 0.3507], ["K", "2i", 0.2787, 0.5401, 0.875], ["Ca", "2i", 0.1726, 0.9713, 0.3609], ["Ca", "2i", 0.2093, 0.7447, 0.1251], ["Ca", "2i", 0.2696, 0.0039, 0.8427], ["Si", "2i", 0.2468, 0.2291, 0.0796], ["Si", "2i", 0.3406, 0.313, 0.6498], ["Si", "2i", 0.362, 0.7548, 0.59], ["O", "2i", 0.0812, 0.2386, 0.7043], ["O", "2i", 0.1068, 0.2164, 0.9697], ["O", "2i", 0.12, 0.8316, 0.5499], ["O", "2i", 0.1294, 0.07, 0.1751], ["O", "2i", 0.2123, 0.4333, 0.125], ["O", "2i", 0.3247, 0.537, 0.6356], ["O", "2i", 0.4198, 0.2457, 0.5208], ["O", "2i", 0.4647, 0.8537, 0.6862], ["O", "2i", 0.4641, 0.7504, 0.2693], ["O", "2i", 0.4666, 0.8113, 0.9604]], "relaxed_in": "r²SCAN", "starting_structure": "a measured one from the Crystallography Open Database"}, "values": {"filled_shells": {"K 3p": {"electrons_per_atom": 6.0, "centre_eV": -12.05, "lower_mark_eV": -12.3, "upper_mark_eV": -11.7}, "Si 3p": {"electrons_per_atom": 0.9, "centre_eV": -4.21, "lower_mark_eV": -7.5, "upper_mark_eV": -2.3}, "O 2p": {"electrons_per_atom": 5.3, "centre_eV": -2.51, "lower_mark_eV": -5.4, "upper_mark_eV": -0.7}}, "shares_within_0.3_eV_of_the_valence_band_top_percent": {"O 2p": 96, "Ca 3d": 2, "the rest": 2}, "shares_within_0.3_eV_of_the_conduction_band_bottom_percent": {"O 2p": 4, "Ca 3d": 4, "Si 3p": 2, "the rest": 91}, "shares_of_the_highest_filled_state_percent": {"O 2p": 97, "Ca 3d": 1, "the rest": 2}, "shares_of_the_lowest_empty_state_percent": {"Ca 3d": 3, "O 2p": 2, "Si 3p": 1, "the rest": 94}}, "ground_state": {"method": "r²SCAN", "program": "our DFT code", "energy_above_hull_meV_per_atom": 0, "magnetic_order": "none"}, "notes_on_the_results": {"notes": ["The highest energy at which K 3p holds most of the states is −11.66 eV, and the next band begins 2.50 eV above that.", "The rest of the states lies in shells that aren't named, such as most elements' outer s, or in no orbital, as between the atoms. At the conduction-band bottom it is so large that the named shells are a poor description. Most metals' empty p shells aren't projected on, so their neighbours' counts and shares take in part of that weight."]}, "run_times": {"this_property": ["Our DFT code, r²SCAN single point with density of states, 2 runs (36 atoms, 60 k-points, 400-point k-mesh for the density of states): 1.8 to 2.0 min each on 16 vCPUs (AMD EPYC).", "Of these, the runs added for the analysis of the shells (methods run: r²SCAN) used 29 vCPU-minutes.", "Of these, the runs added for the analysis of the band edges (methods run: r²SCAN) used 32 vCPU-minutes.", "A calculation may also rest on runs that weren't added for it."]}}